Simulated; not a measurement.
{"formula": "BiRe2O6", "space_group": "C2/c", "property": "relaxed structure and formation energy", "method": {"name": "r²SCAN", "program": "dft", "known_error": "On oxides and halides in our tests, it missed measured formation enthalpies by 0.07 eV per atom and volumes by 1% on average. Its competing phases and elements may have used any of our builds. Put on one zero, their energies agreed within 0.13 meV per atom in nine of ten, but about one magnetic run in fifty ended in another state."}, "notes": ["A learned potential took the relaxation's first steps, and DFT finished it. No distortion of lower symmetry was looked for, except any that an order of spins or orbitals brings, so the crystal may be unstable against one.", "The values with spin–orbit coupling rest on a further run, with no atom moved. All the others leave it out. In our tests on four compounds of Pb, formation energies lay 0.12 eV per atom below measured enthalpies on average without the coupling, and 0.03 below with it.", "The hull is built from a list of measured and predicted phases of these elements, in the same method. Most of those were relaxed by a learned potential and then loosely by DFT, which in a few left the potential's cell as it was.", "In our tests the cohesive energies of 22 transition metals missed by 0.4 eV per atom on average, and a compound carries its elements' errors in proportion.", "Without spin–orbit coupling, which lowers free atoms of Tl, Pb, Bi and Po, the cohesive energy is too high.", "The states at the Fermi level are averaged over about 0.1 eV.", "A label such as O1 counts that element's sites, in the structure's order.", "The formation energy is relative to rhombohedral Bi, hcp Re and O₂ molecules.", "Our list of phases has no other structure of this formula, so none was compared."], "structure": {"cell": {"a": 16.089, "b": 4.93, "c": 5.534, "beta": 92.3}, "sites": [["Bi", "4e", 0, 0.2241, 0.25], ["Re", "8f", 0.1817, 0.265, 0.8897], ["O", "8f", 0.0709, 0.096, 0.9175], ["O", "8f", 0.1397, 0.4738, 0.614], ["O", "8f", 0.2157, 0.0201, 0.1694]], "relaxed_in": "r²SCAN", "before_relaxation": {"source": "a calculated one from the Materials Project", "space_group": "C2/c", "cell": {"a": 16.107, "b": 4.952, "c": 5.552, "beta": 92.31}, "sites": [["Bi", "4e", 0, 0.2256, 0.25], ["Re", "8f", 0.1813, 0.2648, 0.8892], ["O", "8f", 0.0704, 0.0962, 0.9183], ["O", "8f", 0.1385, 0.4733, 0.613], ["O", "8f", 0.2157, 0.0201, 0.17]]}}, "values": {"formation_energy_eV_per_atom": -1.612, "energy_above_hull_meV_per_atom": 0, "cohesive_energy_eV_per_atom": 5.44, "band_gap_eV": 0.0, "states_at_fermi_level_per_eV_per_atom": 0.25, "unenhanced_sommerfeld_coefficient_mJ_per_K2_per_mol_of_atoms": 0.59, "density_g_per_cm3": 10.26, "volume_Å3_per_atom": 12.18, "magnetic_order": "none", "formation_energy_with_spin_orbit_eV_per_atom": -1.552, "band_gap_with_spin_orbit_eV": 0.0, "states_at_fermi_level_with_spin_orbit_per_eV_per_atom": 0.28, "dimensions_of_bonding": 3, "is_polar": false, "nearest_neighbours_Å": {"Re–O": 1.93, "Bi–O": 2.14}, "neighbours": {"Bi": "6 O (2 at 2.14, 2 at 2.29 and 2 at 2.82 Å) [2 more O at 3.20 Å]", "Re": "6 O at 1.93 to 2.02 Å and 1 Re at 2.48 Å [ReO₆ octahedron, angles 82 to 104°]", "O1": "1 Re at 1.98 Å and 2 Bi at 2.14 and 2.29 Å", "O2": "2 Re at 1.93 and 1.94 Å (138° apart) and 1 Bi at 2.82 Å", "O3": "3 Re (1 at 1.95, 1 at 2.00 and 1 at 2.02 Å)"}, "shortest_distances_of_other_pairs_Å": {"Bi–Bi": 3.54, "Bi–Re": 3.61}, "lowest_mixture_of_other_formulas": [{"formula": "BiReO4", "space_group": "Cmcm", "share_of_atoms": 0.667, "formation_energy_eV_per_atom": -1.578, "structure_is_from": "the Materials Project"}, {"formula": "ReO2", "space_group": "Pbcn", "share_of_atoms": 0.333, "formation_energy_eV_per_atom": -1.644, "structure_is_from": "the Materials Project"}], "energy_above_that_mixture_meV_per_atom": -12}, "notes_on_the_results": {"notes": ["Through its 6 O, Bi shares edges with 2 Bi and 2 Re, and corners with 4 Re. Through its 6 O, Re shares edges with 1 Bi and 1 Re, and corners with 2 Bi and 6 Re (Re–O–Re 137 to 147°).", "The relaxed crystal is itself among the listed phases, one from the Materials Project, and the Materials Project or the COD lists a sample in its space group.", "No lower state came from starting with parallel or opposed spins.", "It has no gap, as the valence and conduction bands overlap, by at least 0.56 eV.", "With spin–orbit coupling it has no gap, as the valence and conduction bands overlap by at least 0.40 eV. Without it there is none, as they overlap by at least 0.56 eV. The two overlaps come from different k-points, so a change in them needn't all be the coupling's."]}, "run_times": {"relaxation_and_ground_state": ["r²SCAN single point, 3 runs (18 atoms): from 13 s (100 k-points, light settings) to 27 s (48 k-points, spin-polarised) on 4 vCPUs (AMD EPYC), summing to 54 s.", "r²SCAN single point, 9 runs: from 8 s (18 atoms, 100 k-points, spin-polarised, light settings) to 31 s (36 atoms, 48 k-points, spin-polarised, light settings) on 16 vCPUs (AMD EPYC), summing to 2.3 min.", "r²SCAN relaxation (18 atoms, 192 k-points, 7 steps): 14 s on 16 vCPUs (AMD EPYC).", "r²SCAN single point with band energies, 3 runs (18 atoms, 192 k-points): from 9 s (bands at 20 k-points) to 47 s (bands at 282 k-points) on 16 vCPUs (AMD EPYC), summing to 65 s.", "r²SCAN single point with density of states (18 atoms, 100 k-points, 800-point k-mesh for the density of states): 13 s on 16 vCPUs (AMD EPYC).", "r²SCAN+SOC single point with density of states (18 atoms, 100 k-points, 800-point k-mesh for the density of states): 61 s on 16 vCPUs (AMD EPYC).", "r²SCAN+SOC single point with band energies (18 atoms, 100 k-points, bands at 13 k-points): 15 s on 16 vCPUs (AMD EPYC).", "Together these used 85 vCPU-minutes."]}}